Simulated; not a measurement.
{"material": "amorphous SiO₂/largely crystalline HfO₂ with an oxide layer of 50% La and 50% Pa", "family": "dipole layers between amorphous silica and largely crystalline hafnia", "design": {"dopant": "La", "codopant": "Pa", "share": 50}, "added_cations_1e14_per_cm2": {"La": 3.63, "Pa": 3.63}, "method": "Learned potentials made this structure. NEP89 quenched the two films, and PET-MAD relaxed them, and then, with every mass set to 25 u, melted the middle of the stack at 5000 K, held it at 3200 K for 4.5 ps, cooled it to 1400 K in 9 ps and then to 100 K, and relaxed it. r²SCAN at 500 eV (PAW, Γ point, dipole correction) then relaxed it for up to 12 steps, towards 0.12 eV/Å. Atoms tagged 0 stayed where the potentials put them, and those tagged 2 moved as one body. The undoped stacks' and crystalline oxides' values were calculated beforehand in the DFT code, with the same PAW files. A threshold shift is the vacuum step of a blank, which is the same stack with a layer of HfO₂, less this stack's.", "check_against_measurements": "This method missed its check: for six elements, differences between mean shifts were 0.32 V off, where 0.25 was allowed and predicting no change gives 0.44. That supports a large change's direction, and not its size. The other quantities are unchecked. No measured shift was compared for Pa.", "limits": "There is no silicon channel, gate metal or fixed charge, and the layer was put at the interface by hand. The potentials have no explicit long-range electrostatics. PET-MAD's energies favour large dipoles more than r²SCAN's do, so it probably exaggerates differences between layers. The slab's free faces can set its gap. The melt's height is fixed by an assumed volume for each oxide, which the added thickness mostly repeats.", "note": "This is one small glass. Its step scatters from glass to glass by 0.6 to 1.2 V, depending on the layer, so only the mean of many is a prediction. A state's shares are as the DFT code divides it among the atoms, and another division would give other shares.", "zero_of_the_shifts": "The blank only adds HfO₂ to HfO₂, which should shift nothing, yet its vacuum step lies 0.26 ± 0.05 V from that of the stack with no layer, for an unknown cause. So the zero of these shifts is unsure by about that much, and those from the blank were mostly more negative than the measured ones.", "threshold_shift_of_all_cells_V": {"mean": -0.387, "standard_error": 0.07, "cells": 128, "mean_from_the_stack_with_no_layer": -0.122}, "r2SCAN": {"vacuum_step_hafnia_less_silica_eV": -1.01, "slab_gap_eV": 2.702, "highest_filled_state_shares": {"O": 0.93, "Si": 0.03, "Hf": 0.01, "Pa": 0.0, "La": 0.03}, "lowest_empty_state_shares": {"O": 0.1, "Si": 0.0, "Hf": 0.0, "Pa": 0.89, "La": 0.0}, "threshold_shift_V": -0.613, "largest_force_left_eV_per_angstrom": 0.114, "dopants": {"La": {"effective_coordination_number": 4.73, "oxygen_bond_angstrom": 2.406, "share_of_its_oxygens_on_Si": 0.33, "share_of_its_oxygens_on_Hf": 0.44}, "Pa": {"effective_coordination_number": 5.29, "oxygen_bond_angstrom": 2.171, "share_of_its_oxygens_on_Si": 0.21, "share_of_its_oxygens_on_Hf": 0.58}}, "Si_O_Si_bridges": 43, "oxygens_on_one_Si": 10, "O_O_bonds": 0}, "structure_from_the_learned_potentials": {"cell_angstrom": [10.5, 10.5, 30.0], "elements": "O Si O Si O O O Si Si Si Si O O O O O O O Si O O O O O O O O Si Si O O O Si Si Si Si O O O O O Si O Si Si O O Si O O O Si Si Si O O Si O O O O O O O O O O Si Si O O Si O O O O Hf O Hf O Hf O O O O O O O Hf O O O O Hf O Hf Hf Hf Hf Hf O O O O O O O O Hf Hf O O O O O O O O Hf Hf O O Hf O Hf O O Hf O Hf O Hf O O Hf O Hf O Hf Hf O Hf O O O O O O O O O Pa O Pa La La Pa O O O O La Pa La O O O O", "tags": "111000110111011110001100110111010010110011110001111000000001000001000001122112111111121221121221221122221211112111222112122222222112112122121122111111111111111111111111", "positions_angstrom": [[3.876, 7.912, 13.938], [1.87, 3.06, 11.181], [7.033, 2.55, 10.323], [8.991, 2.382, 6.574], [5.299, 9.043, 7.473], [9.316, 6.219, 5.488], [6.489, 7.952, 13.889], [8.836, 0.336, 11.701], [4.609, 7.704, 8.056], [0.745, 9.314, 11.092], [7.424, 2.93, 11.884], [1.668, 9.853, 9.858], [9.418, 9.768, 7.835], [8.313, 1.674, 12.478], [8.76, 2.599, 16.178], [5.251, 6.53, 11.913], [4.262, 5.184, 9.849], [3.86, 3.095, 8.361], [1.38, 1.75, 6.933], [6.755, 5.609, 5.48], [2.206, 4.914, 14.598], [4.88, 7.647, 9.64], [10.026, 8.776, 5.487], [5.055, 3.831, 6.221], [8.431, 4.194, 12.012], [8.684, 0.622, 10.101], [8.08, 2.36, 7.928], [5.403, 6.246, 10.33], [0.752, 5.555, 14.03], [9.559, 5.342, 10.032], [10.437, 7.407, 7.686], [6.079, 3.262, 12.694], [5.292, 5.45, 6.154], [2.692, 6.386, 6.505], [2.502, 0.657, 9.527], [8.342, 5.941, 9.114], [6.886, 5.706, 9.916], [0.322, 5.481, 12.435], [0.071, 2.704, 6.846], [8.96, 0.892, 5.869], [1.977, 4.042, 9.907], [6.765, 9.54, 13.391], [0.718, 7.067, 14.518], [9.899, 4.577, 11.458], [9.948, 10.167, 6.337], [8.339, 5.241, 7.673], [8.464, 3.611, 5.655], [7.608, 1.477, 9.234], [8.037, 9.59, 12.348], [10.425, 0.035, 11.874], [2.772, 3.516, 12.423], [4.161, 2.634, 6.839], [5.199, 0.071, 7.988], [8.218, 5.172, 6.054], [0.951, 0.298, 6.335], [2.693, 2.35, 6.167], [10.4, 7.28, 6.055], [2.547, 5.174, 7.598], [3.906, 0.121, 8.966], [10.179, 8.474, 10.194], [8.208, 7.57, 8.954], [5.4, 6.366, 7.521], [3.919, 6.022, 5.471], [6.625, 0.3, 8.696], [1.715, 1.569, 8.496], [2.516, 1.55, 10.907], [4.995, 1.237, 6.862], [9.597, 8.398, 8.685], [3.162, 4.442, 8.926], [3.12, 7.67, 7.399], [1.366, 6.71, 5.653], [5.159, 7.051, 13.453], [10.341, 4.616, 18.902], [1.702, 9.778, 24.525], [1.703, 6.28, 24.529], [7.984, 9.669, 20.4], [1.211, 6.428, 19.102], [1.7, 2.778, 24.526], [6.323, 2.683, 18.885], [4.484, 9.582, 16.392], [2.604, 4.802, 16.713], [2.724, 6.352, 20.459], [3.738, 6.417, 16.643], [7.776, 2.656, 20.55], [3.776, 3.258, 16.049], [4.107, 4.53, 22.516], [5.216, 5.664, 14.332], [9.357, 4.536, 22.515], [2.853, 8.029, 24.101], [10.498, 1.013, 18.887], [2.42, 4.581, 18.768], [9.36, 8.028, 22.516], [4.286, 1.629, 14.139], [2.849, 1.028, 24.098], [6.628, 1.031, 22.712], [9.198, 8.034, 20.446], [0.267, 9.778, 22.996], [5.518, 6.28, 23.0], [1.289, 9.825, 19.246], [4.001, 7.963, 20.348], [9.354, 1.035, 22.513], [1.382, 4.53, 22.711], [9.393, 9.782, 24.464], [9.391, 2.782, 24.466], [7.975, 6.537, 20.007], [9.395, 6.28, 24.471], [5.169, 6.242, 20.906], [2.718, 9.788, 20.636], [7.866, 0.573, 16.438], [9.083, 1.028, 20.317], [6.632, 4.531, 22.71], [7.811, 4.069, 18.41], [10.487, 6.356, 20.856], [5.331, 8.136, 18.839], [4.103, 1.03, 22.516], [6.954, 6.28, 24.529], [4.144, 9.781, 24.474], [10.218, 4.483, 14.751], [1.191, 2.765, 19.073], [8.099, 1.03, 24.098], [2.296, 0.254, 15.37], [4.144, 6.277, 24.469], [8.103, 8.029, 24.1], [1.387, 8.029, 22.71], [2.85, 4.528, 24.1], [6.951, 2.782, 24.527], [6.634, 8.028, 22.712], [5.514, 2.781, 23.0], [6.953, 9.778, 24.526], [3.79, 1.061, 20.431], [7.939, 6.015, 16.42], [5.515, 9.779, 23.001], [2.667, 2.78, 20.508], [0.009, 9.837, 20.879], [0.264, 2.78, 22.997], [2.418, 8.182, 18.636], [8.101, 4.53, 24.099], [1.378, 1.029, 22.709], [6.427, 9.826, 19.123], [0.266, 6.281, 23.0], [5.214, 2.736, 20.81], [3.967, 4.58, 20.314], [4.109, 8.035, 22.519], [4.141, 2.779, 24.468], [7.054, 10.417, 14.718], [10.387, 2.758, 20.776], [5.244, 9.777, 20.894], [6.068, 1.842, 16.784], [1.011, 6.096, 17.065], [0.251, 3.141, 11.404], [10.427, 8.157, 18.887], [9.269, 4.592, 16.714], [7.763, 1.021, 18.634], [8.699, 4.596, 20.345], [2.21, 8.058, 15.825], [5.954, 7.364, 16.642], [4.342, 3.702, 13.887], [5.069, 4.208, 18.698], [7.21, 9.314, 17.331], [5.1, 0.905, 18.887], [1.045, 3.141, 17.003], [3.36, 10.106, 12.989], [4.094, 1.028, 16.381], [0.323, 1.765, 15.196], [2.487, 0.996, 18.622], [5.474, 9.96, 12.542], [1.725, 8.723, 12.171], [9.73, 0.123, 16.01]]}, "structure_after_r2SCAN": {"cell_angstrom": [10.5, 10.5, 30.0], "elements": "O Si O Si O O O Si Si Si Si O O O O O O O Si O O O O O O O O Si Si O O O Si Si Si Si O O O O O Si O Si Si O O Si O O O Si Si Si O O Si O O O O O O O O O O Si Si O O Si O O O O Hf O Hf O Hf O O O O O O O Hf O O O O Hf O Hf Hf Hf Hf Hf O O O O O O O O Hf Hf O O O O O O O O Hf Hf O O Hf O Hf O O Hf O Hf O Hf O O Hf O Hf O Hf Hf O Hf O O O O O O O O O Pa O Pa La La Pa O O O O La Pa La O O O O", "tags": "111000110111011110001100110111010010110011110001111000000001000001000001122112111111121221121221221122221211112111222112122222222112112122121122111111111111111111111111", "positions_angstrom": [[3.881, 7.852, 13.885], [1.86, 3.054, 11.14], [7.011, 2.506, 10.342], [8.991, 2.382, 6.574], [5.299, 9.043, 7.473], [9.316, 6.219, 5.488], [6.487, 7.862, 13.777], [8.843, 0.299, 11.668], [4.609, 7.704, 8.056], [0.744, 9.289, 11.095], [7.416, 2.878, 11.895], [1.677, 9.84, 9.872], [9.418, 9.768, 7.835], [8.326, 1.622, 12.484], [8.485, 2.505, 15.905], [5.224, 6.418, 11.882], [4.269, 5.167, 9.823], [3.86, 3.095, 8.361], [1.38, 1.75, 6.933], [6.755, 5.609, 5.48], [2.062, 4.94, 14.466], [4.877, 7.633, 9.64], [10.026, 8.776, 5.487], [5.055, 3.831, 6.221], [8.424, 4.143, 11.979], [8.71, 0.626, 10.08], [8.08, 2.36, 7.928], [5.406, 6.222, 10.296], [0.615, 5.554, 13.907], [9.554, 5.285, 9.976], [10.437, 7.407, 7.686], [6.087, 3.194, 12.741], [5.292, 5.45, 6.154], [2.692, 6.386, 6.505], [2.496, 0.646, 9.521], [8.342, 5.941, 9.114], [6.89, 5.693, 9.904], [0.318, 5.469, 12.291], [0.071, 2.704, 6.846], [8.96, 0.892, 5.869], [1.948, 4.034, 9.867], [6.729, 9.433, 13.242], [0.504, 7.072, 14.357], [9.881, 4.522, 11.391], [9.948, 10.167, 6.337], [8.339, 5.241, 7.673], [8.464, 3.611, 5.655], [7.61, 1.471, 9.228], [8.065, 9.528, 12.287], [10.434, 0.023, 11.877], [2.79, 3.55, 12.342], [4.161, 2.634, 6.839], [5.199, 0.071, 7.988], [8.218, 5.172, 6.054], [0.951, 0.298, 6.335], [2.693, 2.35, 6.167], [10.4, 7.28, 6.055], [2.547, 5.174, 7.598], [3.906, 0.121, 8.966], [10.176, 8.472, 10.189], [8.208, 7.57, 8.954], [5.4, 6.366, 7.521], [3.919, 6.022, 5.471], [6.625, 0.3, 8.696], [1.715, 1.569, 8.496], [2.509, 1.544, 10.894], [4.995, 1.237, 6.862], [9.597, 8.398, 8.685], [3.162, 4.442, 8.926], [3.12, 7.67, 7.399], [1.366, 6.71, 5.653], [5.144, 6.972, 13.398], [9.963, 4.557, 18.639], [1.216, 9.729, 24.288], [1.218, 6.232, 24.292], [7.528, 9.616, 20.198], [0.788, 6.383, 18.869], [1.215, 2.729, 24.289], [5.952, 2.652, 18.652], [4.209, 9.575, 16.256], [2.338, 4.753, 16.561], [2.265, 6.314, 20.229], [3.476, 6.35, 16.554], [7.332, 2.648, 20.337], [3.538, 3.221, 15.894], [3.622, 4.482, 22.279], [5.168, 5.598, 14.308], [8.871, 4.487, 22.278], [2.367, 7.98, 23.864], [10.084, 0.968, 18.705], [2.023, 4.506, 18.586], [8.875, 7.979, 22.279], [4.135, 1.596, 14.077], [2.364, 0.98, 23.861], [6.142, 0.982, 22.475], [8.728, 7.973, 20.212], [-0.219, 9.73, 22.759], [5.032, 6.231, 22.763], [0.839, 9.769, 19.029], [3.555, 7.915, 20.103], [8.868, 0.986, 22.276], [0.896, 4.482, 22.474], [8.908, 9.734, 24.227], [8.906, 2.734, 24.228], [7.534, 6.461, 19.774], [8.909, 6.231, 24.234], [4.699, 6.193, 20.663], [2.252, 9.743, 20.41], [7.597, 0.518, 16.283], [8.643, 0.982, 20.114], [6.146, 4.483, 22.473], [7.483, 3.972, 18.16], [10.012, 6.276, 20.61], [4.941, 8.082, 18.642], [3.618, 0.981, 22.278], [6.469, 6.231, 24.292], [3.659, 9.732, 24.236], [10.025, 4.488, 14.55], [0.791, 2.704, 18.838], [7.613, 0.982, 23.86], [2.044, 0.201, 15.169], [3.659, 6.229, 24.232], [7.618, 7.98, 23.863], [0.901, 7.981, 22.473], [2.364, 4.479, 23.863], [6.465, 2.733, 24.29], [6.149, 7.98, 22.474], [5.028, 2.732, 22.762], [6.467, 9.73, 24.289], [3.361, 1.004, 20.195], [7.749, 5.972, 16.261], [5.029, 9.73, 22.764], [2.212, 2.7, 20.295], [-0.461, 9.78, 20.644], [-0.221, 2.732, 22.76], [2.005, 8.143, 18.399], [7.616, 4.482, 23.862], [0.893, 0.981, 22.472], [5.997, 9.783, 18.902], [-0.219, 6.232, 22.763], [4.76, 2.678, 20.574], [3.546, 4.522, 20.089], [3.624, 7.987, 22.282], [3.655, 2.731, 24.231], [6.88, 10.374, 14.544], [9.926, 2.746, 20.531], [4.776, 9.751, 20.646], [5.773, 1.801, 16.589], [0.711, 6.014, 16.846], [0.241, 3.085, 11.373], [10.005, 8.094, 18.678], [9.014, 4.488, 16.466], [7.367, 0.969, 18.452], [8.345, 4.534, 20.088], [2.008, 8.017, 15.68], [5.725, 7.266, 16.521], [4.286, 3.636, 13.853], [4.659, 4.148, 18.463], [6.911, 9.246, 17.176], [4.686, 0.878, 18.634], [0.719, 3.065, 16.756], [3.391, 10.037, 12.902], [3.751, 0.997, 16.305], [0.026, 1.615, 14.919], [2.086, 0.938, 18.373], [5.476, 9.803, 12.315], [1.708, 8.671, 12.166], [9.466, 0.037, 15.894]]}, "run_times": ["melt and quench of 2 cells with the learned potential PET-MAD, 64 runs (168 atoms): 1,933 to 6,230 s each on 4 vCPUs (AMD EPYC, Intel Xeon).", "r²SCAN relaxation, 128 runs (168 atoms): 371 to 2,107 s each on 16 vCPUs (AMD EPYC, Intel Xeon).", "HSE06 single point, 4 runs (168 atoms): 621 to 896 s each on 16 vCPUs (AMD EPYC, Intel Xeon)."]}